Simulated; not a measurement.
{"material": "amorphous Hf₅₄Y₃₀Al₁₆ oxynitride with 40% N", "family": "amorphous high-κ oxides", "design": {"base": "Hf", "second": "Y", "second_percent": 30, "third": "Al", "third_percent": 16, "fourth": null, "fourth_percent": 0, "nitrogen": 40}, "nominal_atomic_percent": {"Al": 6.46, "Hf": 21.82, "N": 23.84, "O": 35.76, "Y": 12.12}, "method": "One cell of this glass, which learned potentials quenched from the melt and DFT then relaxed. One cell's values scatter about the glass's. Springs kept the hot anions from pairing. So fast a quench leaves more disorder than a real glass has, and the composition may really crystallise or unmix. VASP then calculated the cells in r²SCAN+rVV10 at one k-point, without spin. A cell counts as relaxed if no force is over 0.15 eV/Å. A learned potential proposes how the ions follow a strain or a field, and directions in which it slides are pinned. That can leave one cell's modulus a fifth too high. The moduli are Voigt's averages, an upper bound. Neighbours are counted within 1.32 times the cation's usual distance to its three nearest anions, and their means are over the cations. The mean bond length averages each kind of bond's median. The formation energy is from the elements' crystals and molecules, whose runs had their own cutoff and k-meshes, with no correction. The electrons' responses are plain r²SCAN's. The spectrum is of independent electrons on a finer mesh, with the empty bands raised by HSE06's shift. Tauc's line is fitted where α is 30,000 to 200,000 per cm, and no gap is given where it ends well below the cells' lowest transitions. The index is at 633 nm, from ε∞ in a finite field, with that spectrum's dispersion.", "check_against_measurements": {"summary": "Against measurements on dense films and bulk glasses of oxides and oxynitrides, this method's mean error, and its root-mean-square error in a change, were: density 1% low and 5% (45 cases); Young's modulus 18% low and 21% (29 cases); index 1% high and 3% (34 cases); dielectric constant κ 3% low and 37% (76 cases); Tauc gap 13% low and 23% (31 cases, and 1 with no value). Over amorphous materials of all sorts, they were 1% high and 2% for 50 bond lengths, and 1% high and 13% for 53 coordination numbers. No formation energy or thermal conductivity was compared.", "properties": {"density": {"bar": "met", "least_change_taken_as_resolved": "12%"}, "Young's modulus": {"bar": "missed, with an error in a change of 21% (23% among films), against a bar of 11% and 64% for predicting no change", "least_change_taken_as_resolved": "26%"}, "refractive index": {"bar": "missed, with an error in a change of 4.1% among films, against a bar of 3.5% and 19% for predicting no change", "least_change_taken_as_resolved": "7%"}, "dielectric constant κ": {"bar": "missed, with an error in a change of 37% (45% among films), against a bar of 15% and 90% for predicting no change", "least_change_taken_as_resolved": "57%"}, "Tauc gap": {"bar": "missed, with an error in a change of 23%, against a bar of 9% and 39% for predicting no change", "least_change_taken_as_resolved": "26%"}, "mean bond length": {"bar": "missed, with an error in a change of 2.7% among films, against a bar of 2% and 22% for predicting no change", "least_change_taken_as_resolved": "4%"}, "mean coordination number": {"bar": "missed, with an error in a change of 13% (15% among films), against a bar of 10% and 69% for predicting no change", "least_change_taken_as_resolved": "17%"}}}, "atoms_in_the_cell": {"Al": 6, "Hf": 22, "N": 24, "O": 35, "Y": 12}, "density_g_per_cm3": 7.696, "youngs_modulus_gpa": 127.082, "mean_coordination": 5.8, "mean_bond_length_angstrom": 2.176, "formation_energy_ev_per_atom": -2.83, "bulk_modulus_gpa": 127.743, "shear_modulus_gpa": 47.625, "failures": [], "structure_from_the_learned_potential": {"cubic_cell_side_angstrom": 10.9, "positions_angstrom": {"Al": [[10.212, 4.228, 1.204], [10.373, 6.298, 10.256], [1.647, 3.593, 5.096], [4.418, 5.161, 6.4], [7.738, 5.444, 9.586], [2.264, 4.393, 1.023]], "Hf": [[4.318, 4.565, 3.207], [1.864, 7.259, 1.334], [5.296, 7.777, 5.163], [5.045, 3.847, 10.749], [7.296, 8.425, 10.262], [10.879, 9.023, 3.256], [7.705, 5.34, 6.216], [10.376, 5.874, 4.2], [1.041, 10.169, 5.933], [8.298, 8.339, 5.181], [5.095, 1.708, 2.254], [9.669, 2.225, 5.796], [6.209, 2.501, 7.923], [9.297, 3.134, 8.928], [4.26, 10.386, 7.776], [7.595, 6.444, 2.628], [5.007, 6.7, 1.011], [1.653, 8.165, 9.018], [2.319, 6.898, 5.44], [3.935, 9.458, 10.78], [3.808, 1.864, 5.777], [0.915, 0.766, 8.438]], "N": [[3.128, 7.539, 10.325], [8.318, 10.028, 10.754], [5.455, 9.213, 9.497], [5.974, 5.301, 2.186], [10.649, 0.612, 6.714], [3.082, 6.053, 7.332], [5.917, 5.805, 10.153], [4.871, 2.415, 9.414], [7.04, 6.659, 4.589], [2.595, 10.271, 9.404], [9.25, 5.15, 2.597], [8.702, 7.055, 9.52], [6.79, 7.862, 1.282], [9.357, 6.522, 5.911], [5.372, 0.876, 6.818], [9.406, 4.584, 10.394], [4.081, 5.937, 4.761], [3.801, 3.109, 1.478], [10.143, 1.191, 9.58], [0.887, 7.166, 3.496], [6.65, 9.362, 4.474], [3.211, 5.754, 1.873], [2.665, 0.285, 6.676], [7.632, 4.287, 8.102]], "O": [[0.634, 5.67, 0.686], [1.072, 5.221, 5.299], [6.455, 2.785, 0.969], [0.906, 3.435, 1.631], [2.387, 3.138, 6.6], [0.387, 7.955, 10.699], [5.838, 6.221, 6.823], [6.908, 0.726, 2.382], [10.458, 3.473, 7.383], [1.414, 8.274, 6.817], [8.449, 3.902, 5.123], [1.206, 10.623, 3.974], [0.257, 2.777, 4.49], [10.228, 9.166, 5.177], [4.726, 8.674, 6.901], [8.787, 1.433, 4.149], [9.846, 10.429, 2.151], [8.21, 8.999, 7.114], [7.951, 1.531, 6.716], [2.93, 4.351, 10.268], [9.037, 8.009, 3.18], [4.12, 0.189, 1.192], [3.969, 8.394, 1.73], [3.372, 8.504, 4.641], [1.196, 0.76, 0.941], [1.723, 2.376, 9.082], [5.062, 3.535, 6.48], [7.65, 1.784, 9.222], [1.445, 9.19, 1.79], [3.063, 3.156, 4.182], [0.003, 9.547, 8.657], [4.408, 0.722, 4.036], [9.362, 2.589, 1.571], [5.774, 2.924, 3.776], [0.505, 6.352, 8.75]], "Y": [[8.727, 0.002, 8.192], [8.045, 1.332, 0.369], [4.733, 7.065, 8.58], [1.753, 4.431, 8.306], [2.799, 1.703, 10.795], [7.725, 9.667, 2.255], [3.208, 9.995, 3.067], [10.74, 10.158, 0.09], [6.726, 0.662, 4.918], [7.846, 3.258, 3.053], [9.902, 7.703, 7.69], [0.118, 1.541, 2.625]]}}, "structure_relaxed_by_dft": {"cubic_cell_side_angstrom": 10.93, "positions_angstrom": {"Al": [[10.258, 4.246, 1.177], [10.415, 6.346, 10.257], [1.581, 3.539, 5.266], [4.471, 5.199, 6.422], [7.781, 5.435, 9.62], [2.316, 4.417, 1.021]], "Hf": [[4.317, 4.6, 3.243], [2.001, 7.281, 1.083], [5.273, 7.836, 5.169], [5.016, 3.86, 10.749], [7.377, 8.474, 10.244], [10.888, 8.902, 3.342], [7.687, 5.345, 6.252], [10.432, 5.522, 4.428], [0.959, 10.131, 6.023], [8.286, 8.347, 5.216], [5.08, 1.716, 2.255], [9.606, 2.273, 5.769], [6.226, 2.493, 7.934], [9.382, 3.121, 8.975], [4.315, 10.414, 7.801], [7.702, 6.476, 2.683], [5.136, 6.728, 1.043], [1.661, 8.263, 8.932], [2.291, 6.888, 5.407], [3.992, 9.556, 10.772], [3.778, 1.813, 5.787], [1.106, 1.101, 8.227]], "N": [[3.146, 7.655, 10.252], [8.407, 10.065, 10.762], [5.514, 9.251, 9.512], [6.017, 5.346, 2.261], [10.698, 0.739, 6.604], [3.171, 6.047, 7.396], [5.967, 5.799, 10.205], [4.917, 2.392, 9.444], [7.049, 6.698, 4.625], [2.618, 10.457, 9.463], [9.305, 5.14, 2.613], [8.749, 7.061, 9.538], [6.905, 7.863, 1.25], [9.36, 6.46, 5.953], [5.373, 0.878, 6.794], [9.467, 4.612, 10.401], [4.123, 5.96, 4.787], [3.779, 3.123, 1.482], [10.302, 1.187, 9.527], [0.759, 7.043, 3.883], [6.665, 9.409, 4.494], [3.226, 5.799, 1.893], [2.671, 0.185, 6.721], [7.651, 4.263, 8.133]], "O": [[0.626, 5.759, 0.673], [1.153, 5.16, 5.696], [6.443, 2.815, 0.989], [0.925, 3.401, 1.484], [2.116, 2.747, 6.733], [0.412, 8.08, 10.574], [5.887, 6.237, 6.867], [6.889, 0.72, 2.365], [10.453, 3.459, 7.377], [1.462, 8.214, 6.803], [8.402, 3.945, 5.084], [1.158, 10.539, 4.05], [0.094, 3.173, 4.416], [10.198, 9.159, 5.277], [4.694, 8.678, 6.932], [8.841, 1.47, 4.078], [9.92, 10.404, 2.175], [8.214, 8.982, 7.178], [7.955, 1.517, 6.666], [3.041, 4.549, 10.305], [8.997, 8.089, 3.211], [4.135, 0.203, 1.195], [3.993, 8.437, 1.638], [3.407, 8.501, 4.563], [1.275, 0.617, 1.22], [1.649, 2.613, 9.314], [4.947, 3.518, 6.553], [7.746, 1.758, 9.175], [1.394, 8.984, 1.898], [3.018, 3.231, 4.34], [0.091, 9.638, 8.38], [4.323, 0.743, 4.023], [9.368, 2.574, 1.508], [5.751, 2.919, 3.789], [0.538, 6.396, 8.761]], "Y": [[8.91, 0.005, 8.119], [7.983, 1.338, 0.317], [4.779, 7.059, 8.616], [1.788, 4.553, 8.308], [2.661, 1.673, 0.026], [7.797, 9.709, 2.245], [3.123, 10.017, 3.024], [10.809, 10.27, 0.041], [6.721, 0.68, 4.879], [7.815, 3.299, 2.968], [9.944, 7.693, 7.665], [0.012, 1.518, 2.7]]}}, "run_times": ["melt and quench on the learned potential PET-MAD-S 1.6 (with VASP's single points, to correct its pressure), 6 runs (99 atoms): 5,927 to 6,587 s each on 4 vCPUs (AMD EPYC, Intel Xeon).", "r²SCAN+rVV10 relaxation in VASP, 6 runs (99 atoms): 351 to 2,040 s each on 16 vCPUs (AMD EPYC, Intel Xeon).", "r²SCAN response to a field in VASP, 4 runs (99 atoms): 823 to 2,092 s each on 16 vCPUs (AMD EPYC, Intel Xeon).", "r²SCAN+rVV10 force constants in VASP, 4 runs (99 atoms): 491 to 962 s each on 16 vCPUs (AMD EPYC, Intel Xeon).", "r²SCAN+rVV10 elastic constants in VASP, 6 runs (99 atoms): 734 to 1,566 s each on 16 vCPUs (AMD EPYC, Intel Xeon).", "HSE06 levels in VASP, 4 runs (99 atoms): 181 to 409 s each on 16 vCPUs (AMD EPYC, Intel Xeon).", "r²SCAN optical spectrum in VASP, 4 runs (99 atoms): 600 to 1,168 s each on 16 vCPUs (AMD EPYC, Intel Xeon)."]}